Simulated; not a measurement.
{"fragment": "CH3O", "formula": "CH3O", "face": "ε-TaN(10-11)", "about": "Part of a network of reactions for the thermal atomic layer deposition of TaN on itself. The slab was cut from the crystal at rev-vdW-DF2's lattice (a = 5.210, c = 2.913 Å), and is 9.2 Å thick, with its lowest 58% of atoms held and N outermost. In rev-vdW-DF2 it had the lowest surface energy of 12 endings with the film's own formula, of 4 low-index faces that aren't polar, each in its smallest cell. In rev-vdW-DF2's tests of this slab with Cl, CO and an adatom, a finer k-mesh than the energies' moved an energy of adsorption by up to 0.02 eV (0.7%), a wider cell (where the site was the same) by 0.006 eV (0.3%), and more held layers by 0.03 eV (1.1%), where the percentages are of those energies' mean size. Vibrations are taken on a rigid slab, so by the reduced mass the stretch of a bond to one of its N, other than H's, can be a quarter or more too low. The film is taken to be this form of the crystal, though it may grow in another, or be amorphous.", "method": "Plane-wave PAW DFT. rev-vdW-DF2 made the structures and vibrations, from starts that learned potentials proposed, and r²SCAN+rVV10, optB88-vdW and RPBE are single points on those structures. optB88-vdW is close kin to rev-vdW-DF2, so their agreement shows little, and RPBE has no dispersion, so it binds large fragments too weakly. A star marks what is adsorbed. Each fragment is alone in its cell on a clean face, where a film that grows is crowded and rough. Energies are electronic, with no zero-point energy unless they say so. The slab is Ta48N48, with its lowest 56 atoms held, in a cell of 1.12 nm² by 25 Å, with a dipole correction. Its k-mesh is 2×2 shifted for structures and 3×3 shifted for energies, which are extrapolated from a Gaussian smearing of 0.2 eV. Each energy had a search for lower electronic states. rev-vdW-DF2's also tested for a magnet, and the other methods have spin only where it found one. Free molecules and solids were relaxed in rev-vdW-DF2 too, in cells and meshes of their own, and each method has one cutoff for them and the slab. Atoms count as bonded within 1.22 times the sum of their covalent radii plus 0.1 Å, and hollows of different stacking aren't told apart. Wavenumbers are with the slab held still, so by the reduced mass the stretch of a bond to one of its atoms is too low, by up to about half where that atom is much the lighter.", "search": "The learned potential PET-MAD relaxed 40 starts, which were made by docking it at random sites. It then tried 16 changes to the lowest. Another learned potential relaxed 96 more starts. DFT relaxed 4 of the proposed structures.", "known_errors": ["Against 9 binding energies of H, O and small molecules on Ru, Rh and Ir, derived from measurements, the mean absolute error was 0.33 eV (29% of the mean size) in rev-vdW-DF2, 0.49 (43%) in r²SCAN+rVV10, 0.33 (29%) in optB88-vdW and 0.29 (25%) in RPBE. In rev-vdW-DF2, all of them were too strong. RPBE's error is mostly that of NH₃ and two alkanes, which it binds too weakly or not at all. In rev-vdW-DF2, 7 differences between them of over 0.2 eV (0.61 on average) were 25% off, and 100% had the right sign. So rev-vdW-DF2 missed our pass mark (0.2 eV and 25%, with differences under 50% off and 85% right in sign). Trends between faces are barely tested. No measured case had a halogen, a precursor or a large ligand, or was on Mo or a compound.", "A random 75 early fragments were searched again, about three times as hard and from another seed. In rev-vdW-DF2 that found a state over 0.1 eV lower (3% of a mean formation energy) in 6 of them, by at most 0.8 eV. The larger ones among them had had about 50 to 65 starts on PET-MAD, where later ones have 112."], "first_starts_that_became_something_else_on_PET-MAD": {"HCHO* + H*": 1}, "formation_energy_eV": {"reaction": "CH4(g) + H2O(g) → CH3O* + 1.5 H2(g)", "rev-vdW-DF2": -1.16, "r²SCAN+rVV10": -1.23, "optB88-vdW": -1.28, "RPBE": -0.3, "range": "0.98 eV, 99% of their mean size (0.12 eV without RPBE)", "signs": "agree"}, "in_rev-vdW-DF2": {"bonded": "O to 2 Ta", "bonds_to_the_slab_Å": {"O5–Ta(s)": [2.08, 2.2]}, "own_bonds_Å": {"C1–H2": 1.1, "C1–H3": 1.1, "C1–H4": 1.1, "C1–O5": 1.44}, "bader_charge_e": -0.64, "bader_charges_e": {"C1": 0.46, "H2": 0.02, "H3": 0.02, "H4": 0.05, "O5": -1.18}, "work_function_eV": {"clean": 4.28, "with_it": 3.89}, "d_band_centre_of_the_bonded_atoms_when_clean_eV": 0.93, "largest_move_of_a_slab_atom_Å": 0.07, "wavenumbers_cm-1": "82 109 167 268 311 421 992 1128 1144 1411 1431 1437 2923 2994 3024", "poses_and_their_eV_above_it_on_the_structures_mesh": [["O to 2 Ta", 0.0], ["O to 1 Ta", 0.06], ["O to 2 Ta", 0.1]], "structure_Å": "C1 0.00 0.00 1.86; H2 0.92 0.60 1.84; H3 -0.67 0.39 2.64; H4 0.25 -1.05 2.06; O5 -0.67 0.07 0.59; Ta(s) 0.01 -0.99 -1.22; Ta(s) -1.26 1.71 -0.53"}, "run_times": ["a search for a fragment's poses with the learned potential PET-MAD (101 atoms): 233 s on 16 vCPUs (AMD EPYC).", "relaxations with a learned potential, and not DFT (101 atoms): 19 s on one shared H100.", "rev-vdW-DF2 relaxation of a slab, 5 runs (96 to 101 atoms): 72 to 705 s each on 16 vCPUs (AMD EPYC, Intel Xeon).", "rev-vdW-DF2 single point on a slab, with a search for lower electronic states, 4 runs (96 to 101 atoms): 51 to 1,288 s each on 16 vCPUs (AMD EPYC, Intel Xeon).", "r²SCAN+rVV10 single point on a slab, with a search for lower electronic states, 2 runs (96 to 101 atoms): 476 to 514 s each on 16 vCPUs (Intel Xeon).", "optB88-vdW single point on a slab, with a search for lower electronic states, 2 runs (96 to 101 atoms): 78 to 221 s each on 16 vCPUs (AMD EPYC, Intel Xeon).", "RPBE single point on a slab, with a search for lower electronic states, 2 runs (96 to 101 atoms): 133 to 153 s each on 16 vCPUs (AMD EPYC, Intel Xeon).", "rev-vdW-DF2 force constants of an adsorbate by finite differences in the DFT code (101 atoms): 904 s on 16 vCPUs (Intel Xeon)."]}